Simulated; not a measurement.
{"series": "Guests making the same hops into vacancies of amorphous TiB₂, in which only the guest changes", "guest": "Ga", "host": "amorphous TiB₂", "what": "One Ga atom on a site of Ti, hopping into a vacancy of that site's element beside it. A real glass needn't diffuse by vacancies, which can close up, above all when it's warm.", "method": "Plane-wave PAW DFT in our DFT code, in neutral cells at the host's own lattice, with a Gaussian smearing of 0.1 eV and no vibrational terms. r²SCAN relaxed the atoms to about 0.025 eV/Å, and ran climbing-image elastic bands to 0.06, at the one k-point (¼, ¼, ¼) and without the program's default test that a top has only one unstable direction. Its energies are single points with a search for lower electronic states, on a shifted 2×2×2 mesh, with a smooth cutoff centred on 510 eV, and are extrapolated to no smearing. PBEsol and RPBE have the same structures, scaled to the host's volume in that functional, with no relaxation or search of their own, so a very low barrier can come out negative. They start from r²SCAN's state, or for a foreign guest from V to Ni afresh, with a moment on it.", "search": "The learned potential PET-MAD-S 1.6 tried 24 random vacancies, each with up to three of its nearest like atoms. 24 stayed open at both ends of a hop with a barrier, and each took its easiest such hop. r²SCAN ran 12 of them for the host's own atom, and these are among those that it confirmed. So they aren't a fair sample of all its sites, and probably favour that atom over a guest. A guest starts from that atom's band. The potential also relaxed three bowed paths for it, and r²SCAN ran the lowest that went another way, if that was about as low. Other neighbours' hops, and the vacancy's way back round the guest, weren't tried.", "definitions": "The substitution energy is that of exchanging a host atom for the guest, with both elements as reservoirs. It and the binding count from any lower state to which the host relaxed once its atom was put back (host_settled_by_eV). A vacancy's formation energy is against its own element too. The binding is positive where the guest makes the vacancy cheaper to form. The barrier is the path's top over its start. The activation over the host's own atom is the guest's barrier, less that atom's on the same hop and less the binding. An element's reference is its crystal, relaxed in each functional: orthorhombic (α) Ga; hexagonal close-packed Ti. A rate is (kT/h) exp(−barrier/kT), with that prefactor assumed, for a guest that is already at the start. It ignores the hop back, and so is no rate of diffusion. Neighbours lie within 0.45 Å of the sum of the two covalent radii. Charges and volumes are Bader's, and are null where the program warned of unstable basins at or beside the guest, and for Be, whose charges proved erratic. Moments are Hirshfeld's, and in a host that is otherwise no magnet a small one on the cell alone may be an artefact. atoms_near lists those within 3.6 Å of the guest, by their x, y and z from it in Å. band is at the one k-point, and gives each image's distance of the guest from its start in Å, and its energy in eV. Of the other bands, an unfinished one was usually stopped as too high, so its top is no saddle, and one to no well ends under 0.05 eV below its top. band's_warnings are the program's own codes. estimated_change_at_a_relaxed_volume_eV comes from the pressures and the bulk modulus, and isn't included in any value.", "lab_check": "This sort of host hasn't been checked. In metallic glasses, changes between guests in the main method's mean activation over the host's own atom missed those in measured activation energies of diffusion by 105% of their size.", "known_errors": "Sites differ, and one guest's barriers in one host scatter by a median 60% of their mean. A missed path leaves a barrier too high. Twice as many bowed paths from another seed moved 48 barriers by a mean of 0.000 eV (0.0% of their mean size). Going from the one k-point to the mesh moved 1309 barriers of voids and vacancies by a mean of 0.05 eV (5% of their mean size), and a 3×3×3 mesh then moved 16 voids' barriers by a mean of 0.02 eV (1% of their mean size). VASP's r²SCAN, on the same structures, differed from 23 barriers by a mean of 0.005 eV (0.5% of their mean size). The test of a top's order left 13 voids' barriers unchanged, 12 of them in metallic glasses. Three more, in trial cells of nitrides, gave no comparison, as the repeat found a lower start. No larger cell was tried.", "the_host": {"cells": "3 periodic cells with no surface, chosen from four or five for a low energy and no strong Bragg peak, though so small a cell can be partly ordered or demixed. Learned potentials quenched them from the melt (NEP89, under 1 GPa, at about 100 and 500 K/ps). The learned PET-MAD-S 1.6 annealed each briefly and kept whichever of 450 or more local disturbances, swaps of unlike atoms among them, lowered it, and r²SCAN relaxed it to about zero stress. Such a glass can still settle further, and a deposited film can be more porous, less pure or crystalline.", "atoms_in_a_cell": {"B": 80, "Ti": 40}, "in_r²SCAN_without_spin": {"density_g_cm3": 4.17, "one_cell's_rough_bulk_modulus_GPa": 210, "states_at_the_Fermi_level_per_eV_and_atom": 0.28, "mean_Bader_charges_e": {"B": -0.72, "Ti": 1.43}}}, "over_the_hops": {"on_Ti_sites": {"substitution_energy_eV": {"count": 4, "mean": {"r²SCAN": 2.95, "PBEsol": 2.81, "RPBE": 2.8}, "r²SCAN's_range": [2.61, 3.16], "r²SCAN's_standard_error": 0.13, "methods'_agreement_beyond_0.05_eV": {"on_each_member's_sign": {"agree": 4, "disagree": 0}, "on_each_pair's_order": {"agree": 5, "disagree": 0, "too_close_to_tell": 1}}}, "binding_to_the_vacancy_eV": {"count": 4, "mean": {"r²SCAN": 0.26, "PBEsol": 0.22, "RPBE": 0.23}, "r²SCAN's_range": [-0.16, 0.68], "r²SCAN's_standard_error": 0.17, "methods'_agreement_beyond_0.05_eV": {"on_each_member's_sign": {"agree": 4, "disagree": 0}, "on_each_pair's_order": {"agree": 5, "disagree": 0, "too_close_to_tell": 1}}}, "barrier_eV": {"count": 3, "mean": {"r²SCAN": 0.78, "PBEsol": 0.75, "RPBE": 0.74}, "r²SCAN's_range": [0.32, 1.11], "r²SCAN's_standard_error": 0.24, "methods'_agreement_beyond_0.05_eV": {"on_each_member's_sign": {"agree": 3, "disagree": 0}, "on_each_pair's_order": {"agree": 2, "disagree": 0, "too_close_to_tell": 1}}}, "activation_over_the_host's_own_atom_eV": {"count": 3, "mean": {"r²SCAN": -1.33, "PBEsol": -1.34, "RPBE": -1.29}, "r²SCAN's_range": [-2.1, -0.85], "r²SCAN's_standard_error": 0.39, "methods'_agreement_beyond_0.05_eV": {"on_each_member's_sign": {"agree": 3, "disagree": 0}, "on_each_pair's_order": {"agree": 3, "disagree": 0}}}}}, "hops": [{"hop": 1, "cell": 2, "between_sites_of": "Ti", "no_barrier": "From both sites the guest relaxed to within 1 Å of one place, so it makes no hop between them.", "substitution_energy_eV": {"r²SCAN": 3.13, "PBEsol": 3.05, "RPBE": 2.98}, "binding_to_the_vacancy_eV": {"r²SCAN": -0.16, "PBEsol": -0.17, "RPBE": -0.15}, "barrier_of_the_host's_own_atom_eV": {"r²SCAN": 1.7, "PBEsol": 1.71, "RPBE": 1.64}, "vacancy's_formation_energy_with_no_guest_eV": {"r²SCAN": 2.41, "PBEsol": 2.81, "RPBE": 2.27}, "in_r²SCAN": {"with_no_vacancy": {"distance_from_the_site_Å": 0.5, "neighbours": {"B": {"count": 4, "shortest_Å": 2.17, "mean_Å": 2.26}, "Ti": {"count": 6, "shortest_Å": 2.64, "mean_Å": 2.91}}, "charge_e": 0.4, "volume_Å³": 13.0, "moment_μB": 0.0, "cell's_moment_μB": 0.5}, "at_the_start": {"neighbours": {"B": {"count": 7, "shortest_Å": 2.15, "mean_Å": 2.33}, "Ti": {"count": 4, "shortest_Å": 2.73, "mean_Å": 2.96}}, "charge_e": 0.74, "volume_Å³": 12.4, "moment_μB": 0.0, "atoms_near": "B -1.20 1.25 -1.27; B 1.41 1.13 1.38; B 0.42 -2.15 0.65; B -0.51 -1.31 1.88; B 2.37 0.19 0.21; B -0.04 2.11 1.16; B -2.09 -0.39 -1.25; B 2.03 -1.48 -0.01; Ti -1.84 -2.01 0.14; B -1.54 2.41 0.06; Ti -0.16 0.53 2.93; Ti 0.77 -2.29 -1.78; Ti 1.86 -1.10 2.28; B 1.54 2.69 0.57; B 2.66 1.76 -0.65; Ti -0.40 -0.08 -3.25; Ti 0.91 2.33 -2.15; B -1.67 -1.80 -2.25"}}}, {"hop": 2, "cell": 2, "between_sites_of": "Ti", "doubts": ["Some of these results are doubtful; see the notes after them."], "barrier_eV": {"r²SCAN": 1.11, "PBEsol": 0.97, "RPBE": 1.03}, "end_over_start_eV": {"r²SCAN": 1.13, "PBEsol": 0.9, "RPBE": 1.0}, "substitution_energy_eV": {"r²SCAN": 2.61, "PBEsol": 2.42, "RPBE": 2.45}, "binding_to_the_vacancy_eV": {"r²SCAN": 0.68, "PBEsol": 0.59, "RPBE": 0.58}, "activation_over_the_host's_own_atom_eV": {"r²SCAN": -1.06, "PBEsol": -1.09, "RPBE": -1.05}, "barrier_of_the_host's_own_atom_eV": {"r²SCAN": 1.49, "PBEsol": 1.47, "RPBE": 1.5}, "vacancy's_formation_energy_with_no_guest_eV": {"r²SCAN": 3.32, "PBEsol": 3.61, "RPBE": 3.05}, "log10_of_the_hop's_rate_per_s": {"100 °C": {"r²SCAN": -2.1, "PBEsol": -0.2, "RPBE": -1.0, "spread": 1.9}, "400 °C": {"r²SCAN": 4.8, "PBEsol": 5.9, "RPBE": 5.4, "spread": 1.1}}, "in_r²SCAN": {"with_no_vacancy": {"distance_from_the_site_Å": 0.4, "neighbours": {"B": {"count": 5, "shortest_Å": 2.31, "mean_Å": 2.4}, "Ti": {"count": 6, "shortest_Å": 2.65, "mean_Å": 2.92}}, "charge_e": 0.33, "volume_Å³": 14.1, "moment_μB": 0.0}, "at_the_start": {"neighbours": {"B": {"count": 4, "shortest_Å": 2.28, "mean_Å": 2.33}, "Ti": {"count": 5, "shortest_Å": 2.62, "mean_Å": 2.88}}, "charge_e": 0.23, "volume_Å³": 14.9, "moment_μB": 0.0, "cell's_moment_μB": 0.3, "atoms_near": "B 1.30 -0.34 1.85; B 2.17 0.63 -0.43; B 1.00 -1.09 -1.78; B -0.85 2.18 0.58; Ti -1.34 -2.00 -1.03; Ti 1.43 1.95 1.26; B -2.54 -0.55 1.01; B 0.13 2.74 -0.68; Ti -0.71 -1.87 2.07; B 1.68 2.14 -1.14; Ti -0.82 -0.11 -2.87; B -2.38 1.56 0.91; B 0.57 0.78 3.00; Ti -1.99 2.04 -1.45; B 0.97 -2.72 -1.40; B -3.21 0.49 -0.23; B -2.79 -0.16 -1.84; B 3.25 0.39 1.02; B 1.49 -1.86 2.55; B -2.44 0.48 2.47"}, "at_the_top": {"neighbours": {"B": {"count": 5, "shortest_Å": 2.12, "mean_Å": 2.28}, "Ti": {"count": 3, "shortest_Å": 2.96, "mean_Å": 3.13}}, "charge_e": 0.82, "volume_Å³": 13.5, "moment_μB": 0.0, "atoms_near": "B -1.04 -0.47 -1.79; B -0.51 0.47 2.10; B -0.40 2.02 1.03; B -0.99 -1.21 1.75; B 0.06 -2.27 0.90; B 1.05 -2.24 -0.44; B -0.86 1.21 -2.22; B -0.15 -1.93 -1.84; B 0.00 2.62 -0.83; B 1.68 2.12 -1.05; Ti -2.17 -2.01 -0.03; B 1.25 2.64 0.65; Ti 1.26 -1.18 2.69; Ti -2.74 0.35 1.69; B 2.35 1.16 -2.29"}, "moving_most_across_the_top": "the guest", "at_the_end": {"neighbours": {"B": {"count": 4, "shortest_Å": 2.31, "mean_Å": 2.38}, "Ti": {"count": 2, "shortest_Å": 3.12, "mean_Å": 3.14}}, "charge_e": 0.77, "volume_Å³": 13.9, "moment_μB": 0.0}, "jump_Å": 3.49, "neighbours_left_behind": 9, "other_atoms_that_moved_over_1_Å": [], "band": [[0.0, 0.0], [0.5, 0.13], [0.8, 0.28], [1.2, 0.43], [1.6, 0.49], [1.8, 0.57], [2.2, 0.74], [2.7, 1.04], [3.1, 1.13], [3.4, 1.1], [3.5, 1.09]], "other_bands'_tops_eV": ["1.13 (to no well)"], "moved_with_spin": false, "rise_in_the_cell's_pressure_from_start_to_top_GPa": -0.63, "estimated_change_at_a_relaxed_volume_eV": {"barrier": -0.01}}, "notes_on_the_results": {"doubts": ["The end lies under 0.05 eV below the top, on the band or in the single points, so the guest may fall straight back.", "At the start, a host atom lies over 1 Å from its place in the hop of the host's own atom.", "At the end, a host atom lies over 1 Å from its place in the hop of the host's own atom."]}}, {"hop": 3, "cell": 3, "between_sites_of": "Ti", "doubts": ["Some of these results are doubtful; see the notes after them."], "barrier_eV": {"r²SCAN": 0.92, "PBEsol": 0.96, "RPBE": 0.88}, "end_over_start_eV": {"r²SCAN": 0.89, "PBEsol": 0.76, "RPBE": 0.77}, "substitution_energy_eV": {"r²SCAN": 2.91, "PBEsol": 2.79, "RPBE": 2.77}, "binding_to_the_vacancy_eV": {"r²SCAN": 0.25, "PBEsol": 0.29, "RPBE": 0.25}, "activation_over_the_host's_own_atom_eV": {"r²SCAN": -0.85, "PBEsol": -0.84, "RPBE": -0.84}, "barrier_of_the_host's_own_atom_eV": {"r²SCAN": 1.51, "PBEsol": 1.51, "RPBE": 1.46}, "vacancy's_formation_energy_with_no_guest_eV": {"r²SCAN": 3.97, "PBEsol": 4.35, "RPBE": 3.72}, "log10_of_the_hop's_rate_per_s": {"100 °C": {"r²SCAN": 0.5, "PBEsol": -0.1, "RPBE": 1.1, "spread": 1.2}, "400 °C": {"r²SCAN": 6.3, "PBEsol": 6.0, "RPBE": 6.6, "spread": 0.6}}, "in_r²SCAN": {"with_no_vacancy": {"distance_from_the_site_Å": 0.3, "neighbours": {"B": {"count": 7, "shortest_Å": 2.24, "mean_Å": 2.31}, "Ti": {"count": 5, "shortest_Å": 2.73, "mean_Å": 2.97}}, "charge_e": 0.76, "volume_Å³": 11.5, "moment_μB": 0.0}, "at_the_start": {"neighbours": {"B": {"count": 6, "shortest_Å": 2.19, "mean_Å": 2.26}, "Ti": {"count": 4, "shortest_Å": 2.77, "mean_Å": 2.99}}, "charge_e": 0.77, "volume_Å³": 11.9, "moment_μB": 0.0, "atoms_near": "B 1.16 0.87 -1.64; B 1.36 0.67 1.64; B 0.54 -0.83 2.00; B -2.07 0.66 -0.63; B 1.34 -0.91 -1.63; B -1.08 1.99 -0.64; B -2.32 -0.96 -0.28; B -0.06 1.84 -2.03; Ti 1.40 -2.36 0.40; Ti -0.38 -2.38 -1.73; B -1.02 0.06 2.83; B -2.14 -0.72 -2.03; Ti 2.98 0.52 -0.36; Ti -1.66 -2.05 1.78; B -0.69 1.82 2.62; B 0.99 2.24 2.40; Ti -0.18 0.03 -3.50; Ti -3.04 0.64 1.65; B 2.28 0.11 -2.69; B -1.03 3.39 0.39; B -0.76 -3.49 0.22"}, "at_the_top": {"neighbours": {"B": {"count": 5, "shortest_Å": 2.02, "mean_Å": 2.16}, "Ti": {"count": 1, "shortest_Å": 2.68, "mean_Å": 2.68}}, "charge_e": 0.79, "volume_Å³": 12.5, "moment_μB": 0.0, "atoms_near": "B -1.83 0.39 -0.76; B 0.89 -0.99 1.55; B 0.52 -0.90 -1.80; B -0.73 0.09 -2.11; B -1.61 1.78 0.29; B 0.45 0.67 2.39; Ti 2.38 -1.13 -0.47; B -1.26 0.25 2.58; B 2.02 0.16 2.11; B -2.65 -1.03 -0.80; B 1.33 2.07 1.77; B 0.07 -2.48 2.04; B 0.88 -2.61 -1.77; B -2.47 1.32 1.73; Ti -1.53 2.26 -1.84; B 2.90 1.40 -0.79; B 2.29 2.40 0.41; B -1.54 -1.52 2.72; Ti 1.64 0.85 -2.95; B 1.97 2.73 -1.27"}, "moving_most_across_the_top": "the guest", "at_the_end": {"neighbours": {"B": {"count": 5, "shortest_Å": 2.2, "mean_Å": 2.26}, "Ti": {"count": 4, "shortest_Å": 2.68, "mean_Å": 2.98}}, "charge_e": 0.67, "volume_Å³": 12.6, "moment_μB": 0.0}, "jump_Å": 2.18, "neighbours_left_behind": 6, "other_atoms_that_moved_over_1_Å": [], "band": [[0.0, 0.0], [0.3, 0.17], [0.8, 0.63], [1.2, 0.85], [1.7, 0.93], [2.1, 0.9], [2.2, 0.86], [2.2, 0.81]], "moved_with_spin": false, "rise_in_the_cell's_pressure_from_start_to_top_GPa": 0.59, "estimated_change_at_a_relaxed_volume_eV": {"barrier": 0.0}}, "notes_on_the_results": {"doubts": ["The end lies under 0.05 eV below the top, on the band or in the single points, so the guest may fall straight back."]}}, {"hop": 4, "cell": 3, "between_sites_of": "Ti", "barrier_eV": {"r²SCAN": 0.32, "PBEsol": 0.33, "RPBE": 0.32}, "end_over_start_eV": {"r²SCAN": 0.18, "PBEsol": 0.19, "RPBE": 0.19}, "substitution_energy_eV": {"r²SCAN": 3.16, "PBEsol": 2.97, "RPBE": 3.02}, "binding_to_the_vacancy_eV": {"r²SCAN": 0.26, "PBEsol": 0.17, "RPBE": 0.24}, "activation_over_the_host's_own_atom_eV": {"r²SCAN": -2.1, "PBEsol": -2.09, "RPBE": -2.0}, "barrier_of_the_host's_own_atom_eV": {"r²SCAN": 2.16, "PBEsol": 2.25, "RPBE": 2.08}, "vacancy's_formation_energy_with_no_guest_eV": {"r²SCAN": 3.67, "PBEsol": 3.9, "RPBE": 3.43}, "log10_of_the_hop's_rate_per_s": {"100 °C": {"r²SCAN": 8.6, "PBEsol": 8.4, "RPBE": 8.6, "spread": 0.2}, "400 °C": {"r²SCAN": 10.8, "PBEsol": 10.7, "RPBE": 10.7, "spread": 0.1}}, "in_r²SCAN": {"with_no_vacancy": {"distance_from_the_site_Å": 0.1, "neighbours": {"B": {"count": 7, "shortest_Å": 2.23, "mean_Å": 2.33}, "Ti": {"count": 6, "shortest_Å": 2.75, "mean_Å": 2.91}}, "charge_e": 0.71, "volume_Å³": 11.3, "moment_μB": 0.0}, "at_the_start": {"neighbours": {"B": {"count": 5, "shortest_Å": 2.14, "mean_Å": 2.25}, "Ti": {"count": 4, "shortest_Å": 2.6, "mean_Å": 2.94}}, "charge_e": 0.69, "volume_Å³": 12.6, "moment_μB": 0.0, "atoms_near": "B -1.65 1.13 -0.77; B 1.96 0.79 -0.39; B -0.19 -1.62 1.44; B -1.83 0.91 1.04; B -1.46 -0.21 -2.02; Ti 1.97 -0.49 1.62; B -0.66 -2.57 0.11; B 0.12 -0.69 -2.74; Ti 0.38 1.79 -2.23; B -1.57 2.47 0.60; Ti -2.79 -1.20 0.18; B 1.68 2.53 -0.32; Ti -1.11 -0.24 3.04; B 0.75 -3.02 -0.96; B 1.15 -2.01 -2.30; Ti -1.14 -2.53 -2.14; B 1.09 0.92 3.23; Ti 2.32 -0.10 -2.66"}, "at_the_top": {"neighbours": {"B": {"count": 6, "shortest_Å": 2.12, "mean_Å": 2.31}, "Ti": {"count": 3, "shortest_Å": 2.52, "mean_Å": 2.87}}, "charge_e": 0.73, "volume_Å³": 12.4, "moment_μB": 0.0, "atoms_near": "B -2.11 -0.18 0.16; B 1.72 -0.26 -1.27; B -1.82 1.40 -0.26; B 0.86 -0.12 2.21; B 1.44 1.50 -1.24; B -1.89 0.01 -1.63; Ti 1.74 -1.70 0.66; B -0.51 -2.70 0.57; B -0.82 2.73 -0.26; B 1.68 1.36 1.91; Ti -1.38 -1.32 2.17; B 0.25 2.57 -1.61; Ti 0.12 0.72 -3.12; B -0.73 0.77 3.15; Ti 3.29 1.15 -0.02; B -1.68 -1.25 -2.85; B 2.55 0.80 -2.34; Ti 1.45 3.26 0.31"}, "moving_most_across_the_top": "the guest", "at_the_end": {"neighbours": {"B": {"count": 7, "shortest_Å": 2.21, "mean_Å": 2.3}, "Ti": {"count": 4, "shortest_Å": 2.68, "mean_Å": 2.98}}, "charge_e": 0.81, "volume_Å³": 11.8, "moment_μB": 0.0}, "jump_Å": 2.05, "neighbours_left_behind": 5, "other_atoms_that_moved_over_1_Å": [], "band": [[0.0, 0.0], [0.3, 0.02], [0.7, 0.12], [1.1, 0.27], [1.4, 0.32], [1.7, 0.27], [2.0, 0.2]], "moved_with_spin": false, "rise_in_the_cell's_pressure_from_start_to_top_GPa": 0.01, "estimated_change_at_a_relaxed_volume_eV": {"barrier": 0.0}}}], "run_times": ["r²SCAN relaxations and elastic bands in our DFT code, for a hop into a vacancy, 4 runs (119 atoms): 24 to 36 s each on one H200.", "searches for lower electronic states, and single points in r²SCAN, PBEsol and RPBE, in our DFT code, 6 runs (119 to 120 atoms): 23 to 74 s each on one H200.", "a search for paths on the learned potential PET-MAD-S 1.6, 4 runs (119 atoms): 596 to 853 s each on 4 vCPUs (AMD EPYC).", "r²SCAN relaxations and elastic bands in our DFT code, for a hop into a vacancy, 4 runs (119 atoms): 18 to 46 s each on one H100.", "searches for lower electronic states, and single points in r²SCAN, PBEsol and RPBE, in our DFT code, 9 runs (119 to 120 atoms): 22 to 86 s each on one H100.", "r²SCAN relaxations in our DFT code, of a guest on the host's site, 4 runs (120 atoms): 62 to 108 s each on 8 vCPUs (AMD EPYC 9755).", "r²SCAN relaxation of an element's crystal in our DFT code, 2 runs (2 to 4 atoms): 12 to 23 s each on 8 vCPUs (AMD EPYC).", "PBEsol relaxation of an element's crystal in our DFT code, 2 runs (2 to 4 atoms): 8 to 18 s each on 8 vCPUs (AMD EPYC).", "RPBE relaxation of an element's crystal in our DFT code, 2 runs (2 to 4 atoms): 8 to 18 s each on 8 vCPUs (AMD EPYC)."]}